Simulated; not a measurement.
{"formula": "Fe2TaAl", "space_group": "Fm-3m", "property": "band gap under pressure", "method": {"name": "r²SCAN, from cells of slightly less and more volume with the shape and atoms relaxed, at 0 K", "program": "dft", "known_error": "In our tests of r²SCAN on nine mostly stiff crystals without moments, the gap's dE/d ln V was on average 1.0 eV from the measured one and its dE/dP 7 meV per GPa, though a soft crystal's error per GPa can be many times that."}, "notes": ["The slopes leave out spin–orbit coupling, which can change them.", "The remaining notes are on the crystal's structure and ground state.", "In an intermetallic compound, boride, carbide or silicide of a transition metal, the gap in r²SCAN can be too wide as well as too narrow."], "caution": "Some of these results are doubtful; see the notes after them.", "values": {"gap_slope_with_pressure_meV_per_GPa": 3.5, "gap_slope_with_log_volume_eV": -0.83, "least_direct_gap_slope_with_log_volume_eV": -0.92, "hydrostatic_bulk_modulus_GPa": 239}, "structure": {"cell": {"a": 5.865}, "sites": [["Fe", "8c", 0.25, 0.25, 0.25], ["Ta", "4a", 0, 0, 0], ["Al", "4b", 0.5, 0.5, 0.5]], "relaxed_in": "r²SCAN", "starting_structure": "a calculated one from the Open Quantum Materials Database"}, "ground_state": {"method": "r²SCAN", "program": "dft", "energy_above_hull_meV_per_atom": 0, "band_gap_eV": 0.73, "band_gap_with_spin_orbit_eV": 0.68, "magnetic_order": "none"}, "notes_on_the_results": {"notes": ["With 2% less and more volume (steps of 0.02 in ln V), and the shape and atoms relaxed, the pressure changes by +4.99 and −4.58 GPa, which is a bulk modulus of 239 GPa.", "The r²SCAN gap changes by +17 meV when squeezed and by −16 meV when stretched, so dE/d ln V is −0.83 eV and dE/dP is 3.5 meV per GPa.", "The least direct gap changes by +19 meV when squeezed and by −18 meV when stretched, so its dE/d ln V is −0.92 eV and its dE/dP is 3.8 meV per GPa.", "A slope of under 1 eV in the volume is within the method's error, so even its sign is unsure."]}, "run_times": {"this_property": ["r²SCAN relaxation in a fixed cell, 3 runs (4 atoms, 9×9×9 k-mesh, 1 step): 6 to 7 s each on 4 vCPUs (AMD EPYC), summing to 19 s.", "r²SCAN single point with band energies, 3 runs (4 atoms, 432 k-points, bands at 33 k-points): 5 s each on 4 vCPUs (AMD EPYC), summing to 15 s.", "Together these used 2.3 vCPU-minutes."]}}